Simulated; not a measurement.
{"material": "A free film of α (corundum, R-3c) Al2O3 with (01-12) faces, 10 layers of cations thick, at its crystal's own lattice, bare", "series": ["A free film of α (corundum, R-3c) Al2O3 with (01-12) faces, at its crystal's own lattice, bare. What changes is the thickness.", "A free film of a compound in the phase α (corundum, R-3c) with (01-12) faces, 10 layers of cations thick, at its crystal's own lattice, bare. What changes is the compound."], "method": "Plane-wave PAW DFT in VASP 6.6.1, with static nuclei and a 600 eV cutoff, on a neutral periodic film of Al20O30 with 14 Å of vacuum and a dipole correction. It was cut from the crystal's r²SCAN+rVV10 structure (indexed on a cell of 4.750, 4.750 and 12.963 Å at 90.0°, 90.0° and 120.0°), with a face of 4.750 × 5.118 Å at 90.0°. Energies are on a 3×3 k-mesh. Levels are on a 4×4 one with Γ, which can miss a band's edge, and so are HSE06's energies, as differences from r²SCAN+rVV10's. One-shot HSE06 is HSE06's energy and levels on r²SCAN+rVV10's orbitals, without self-consistency. There is no vibrational energy, substrate or electrode. The learned potential PET-MAD, with an electrostatic term of ours, relaxed 276 arrangements of a face on 2 cuts of the crystal, with the inside held, and then 20 whole films. It also relaxed 1 start made from the forms that like films take at another thickness or strain, in a smaller cell or in a like compound. With steps from PET-MAD, r²SCAN+rVV10 relaxed 1 structure. No larger cell was searched, and no other phase unless this film or a like one fell into it. Every atom was free, with no symmetry. The other functionals' values are single points on that structure and on its crystal's. By our own marks, a film keeps its phase if at most a twentieth of its middle layers' bonds break, as few are new, and as vectors they lie within 0.35 Å of the crystal's on average. A bond that moves by over 1.2 Å counts as broken.", "known_errors": ["r²SCAN+rVV10's bare surface energies, as means over Wulff shapes, against 17 measured on oxides, nearly all by calorimetry on powders: 28% off on average (our mark is 25%), and 7 are too large in size; the changes between them are 79% off (mark 50%), and 37 of 49 go the right way. This missed our marks. The measurements disagree too: monoclinic ZrO2 has 3.45 J/m² by its heat of solution (Radha et al., 2009), and 1.93 by that of adsorbing water (Drazin and Castro, 2015).", "r²SCAN+rVV10's shifts of the outer atoms, against 18 from diffraction on TiO2, Al2O3, MgO and ZnO: 64% off on average (our mark is 40%), and 12 are too large in size; 16 of 18 have the right sign. This missed our marks.", "The crystals' ionisation energies in HSE06, one-shot or self-consistent, against 9 from photoemission on oxides and GaN: 7% off on average (our mark is 10%), and 3 are too large in size; the changes between them are 71% off (mark 50%), and 24 of 27 go the right way. This missed our marks.", "A search with twice the effort, from another seed, found a lower form, by over 0.02 J/m², in 0 of 40 bare films that keep their phase. The largest gain was 0.00 J/m², or 0% of their mean surface energy.", "The records give the forms so found, but a film with no such start may have missed as much.", "In PBEsol, Quantum ESPRESSO's energies for each area differ from VASP's by 1.1% on average, in 82 of our bare films.", "On average over the 27 of our bare Al2O3 films that had both, one-shot HSE06 differs from self-consistent HSE06 by 0.2% in the energy for each area, +0.06 eV (+0.8%) in the ionisation energy and -0.01 eV (-0.2%) in the gap."], "thickness_at_the_crystal's_density_nm": 1.74, "r²SCAN+rVV10_phase": "Of the 72 bonds that its middle has as cut, it has broken 0, and it has made 0 new. As vectors they lie 0.01 Å from the crystal's. The coordination there is 5.8. So it keeps its phase.", "energies": {"about": "The film's energy over that of its crystal, for the area of its two faces, so it's their mean.", "surface_energy_J_per_m2": {"r²SCAN+rVV10": 2.188, "r²SCAN": 1.954, "PBEsol": 1.836, "LDA": 2.032, "one-shot HSE06": 1.801, "spread_as_percent_of_the_main_value": 18}, "the_compound's_usual_phase": "α (corundum, R-3c)", "the_film's_energy_over_that_phase's_crystal_meV_per_cation": {"r²SCAN+rVV10": 332.0, "r²SCAN": 296.4, "PBEsol": 278.6, "LDA": 308.3, "one-shot HSE06": 273.2}}, "r²SCAN+rVV10_stress": {"about": "The film's stress beyond its crystal's, as the mean of its two faces. It's positive where a face would shrink, and x is along the cell's first axis.", "surface_stress_N_per_m": {"xx": -0.09, "yy": 1.5, "xy": 0.0}}, "levels_eV": {"the_top's_vacuum_over_the_bottom's": {"r²SCAN+rVV10": 0.0, "r²SCAN": 0.0, "PBEsol": 0.0, "LDA": 0.0}, "about_the_edges": "Against the vacuum beside each face. The film's own edges are its last filled and first empty levels, wherever in the film they lie. The crystal's edges are those of the bulk, placed by the mean potential at the middle layers' cations, so they leave out surface states and confinement.", "the_film's_own_edges": {"r²SCAN+rVV10": {"top": {"ionisation_energy": 6.59, "electron_affinity": 1.73}, "bottom": {"ionisation_energy": 6.59, "electron_affinity": 1.73}, "gap": 4.85}, "one-shot HSE06": {"top": {"ionisation_energy": 7.47, "electron_affinity": 1.61}, "bottom": {"ionisation_energy": 7.48, "electron_affinity": 1.61}, "gap": 5.86}}, "the_crystal's_edges": {"r²SCAN+rVV10": {"top": {"ionisation_energy": 7.33, "electron_affinity": 0.14}, "bottom": {"ionisation_energy": 7.33, "electron_affinity": 0.14}, "gap": 7.19}, "one-shot HSE06": {"top": {"ionisation_energy": 8.14, "electron_affinity": 0.01}, "bottom": {"ionisation_energy": 8.14, "electron_affinity": 0.01}, "gap": 8.14}}}, "r²SCAN+rVV10_structure": {"about": "Coordinations are Hoppe's effective ones, with their weighted bond lengths. An anion's charge is Bader's, with its hydrogens'. A face's anions are those down to 1.2 Å under its outer layer of cations.", "space_group_within_0.05_A": "P2/c", "its_cut_leaves_two_like_faces": true, "the_crystal": {"coordination": 5.8, "bond_A": 1.899, "bader_charge_e": 2.52, "anions": ["6 O on 4 cations at 1.91 Å, -1.68 e"]}, "layers_of_cations_from_the_top": {"coordination": [4.8, 5.8, 5.8, 5.8, 5.8, 5.8, 5.8, 5.8, 5.8, 4.8], "bond_A": [1.852, 1.91, 1.891, 1.898, 1.899, 1.899, 1.898, 1.891, 1.91, 1.852], "bader_charge_e": [2.5, 2.51, 2.52, 2.52, 2.52, 2.52, 2.52, 2.52, 2.51, 2.5]}, "spacings_between_them_A": [1.277, 2.116, 1.399, 2.058, 1.414, 2.058, 1.399, 2.116, 1.277], "their_changes_from_the_crystal's_percent": [-9.8, 2.8, -1.2, 0.0, -0.1, 0.0, -1.2, 2.8, -9.8], "each_face's_anions_and_any_foreign_ones_inside": {"top": ["2 O on 3 cations at 1.84 Å, -1.65 e", "2 O on 4 cations at 1.93 Å, -1.68 e"], "bottom": ["2 O on 3 cations at 1.84 Å, -1.65 e", "2 O on 4 cations at 1.93 Å, -1.68 e"]}, "cell_A": [[4.75, 0.0, 0.0], [0.0, 5.118, 0.0], [0.0, 0.0, 29.9]], "fractional_positions": {"O": "0.6556 0.5231 0.7663; 0.8332 0.0231 0.7663; 0.2986 0.9093 0.7356; 0.1902 0.4093 0.7356; 0.6489 0.2722 0.6949; 0.8400 0.7722 0.6949; 0.3402 0.6117 0.6525; 0.1487 0.1117 0.6525; 0.8003 0.4804 0.6155; 0.6888 0.9804 0.6155; 0.1491 0.8488 0.5806; 0.3402 0.3488 0.5806; 0.6478 0.6812 0.5355; 0.8418 0.1812 0.5355; 0.3013 0.0493 0.5000; 0.1885 0.5493 0.5000; 0.8420 0.9175 0.4645; 0.6479 0.4175 0.4645; 0.3405 0.7499 0.4194; 0.1494 0.2499 0.4194; 0.6892 0.1182 0.3845; 0.8008 0.6182 0.3845; 0.1493 0.9870 0.3475; 0.3408 0.4871 0.3475; 0.6495 0.8266 0.3051; 0.8407 0.3266 0.3051; 0.2993 0.1896 0.2644; 0.1909 0.6896 0.2644; 0.8339 0.0758 0.2337; 0.6563 0.5758 0.2337", "Al": "0.5223 0.1976 0.7527; 0.9664 0.6975 0.7527; 0.4912 0.6278 0.7100; 0.9976 0.1278 0.7100; 0.4938 0.2619 0.6393; 0.9951 0.7619 0.6393; 0.9935 0.1981 0.5925; 0.4957 0.6981 0.5925; 0.9948 0.8316 0.5237; 0.4950 0.3316 0.5237; 0.4951 0.7671 0.4764; 0.9949 0.2671 0.4764; 0.9939 0.9005 0.4075; 0.4961 0.4005 0.4075; 0.4944 0.8367 0.3607; 0.9957 0.3367 0.3607; 0.4920 0.4711 0.2900; 0.9983 0.9711 0.2900; 0.9672 0.4014 0.2473; 0.5231 0.9013 0.2473"}}, "run_times": ["a crystal's r²SCAN+rVV10 relaxation in VASP, with steps from PET-MAD (10 atoms): 409 s on 8 vCPUs (AMD EPYC).", "a search of the faces with the learned potential PET-MAD, 3 runs (50 atoms): 132 to 350 s each on 16 vCPUs (AMD EPYC).", "a film's r²SCAN+rVV10 relaxation in VASP, with steps from PET-MAD (50 atoms): 394 s on 16 vCPUs (AMD EPYC).", "relaxations with the learned potential PET-MAD, 2 runs (50 atoms): 16 to 35 s each on 8 vCPUs (AMD EPYC).", "a film's single points in VASP, in r²SCAN+rVV10, r²SCAN, PBEsol and the LDA, with Bader's charges by critic2 (50 atoms): 483 s on 16 vCPUs (Intel Xeon).", "a film's one-shot HSE06 single point in VASP, after one in r²SCAN+rVV10 (50 atoms): 455 s on 32 vCPUs (Intel Xeon).", "a crystal's single points in VASP, in r²SCAN+rVV10, r²SCAN, PBEsol and the LDA, with Bader's charges by critic2, 2 runs (10 atoms): 185 to 245 s each on 8 vCPUs (AMD EPYC, Intel Xeon).", "a crystal's one-shot HSE06 single point in VASP, after one in r²SCAN+rVV10 (10 atoms): 186 s on 16 vCPUs (AMD EPYC).", "a crystal's one-shot HSE06 single point in VASP, after one in r²SCAN+rVV10 (10 atoms): 212 s on 8 vCPUs (AMD EPYC)."]}